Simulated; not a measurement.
{"formula": "TiAu2Zn", "space_group": "Fm-3m", "property": "Mössbauer parameters", "of": {"nucleus": "197Au"}, "method": {"name": "r²SCAN", "program": "dft", "known_error": "In our tests on ten salts, and no alloy, its splittings missed the measured ones by 0.4 mm/s on average, and by as much where they were small."}, "notes": ["The parameters are for atoms at rest. They are calculated with harder PAW data than usual. Velocities are for the γ ray of 77.3 keV.", "The line was fitted to shifts from −1.47 to +2.45 mm/s, so one outside that range may be further off.", "The values leave out spin–orbit coupling."], "values": {"sites": {"Au": {"isomer_shift_mm_per_s": null, "quadrupole_splitting_mm_per_s": 0}}}, "structure": {"cell": {"a": 6.376}, "sites": [["Ti", "4a", 0, 0, 0], ["Au", "8c", 0.25, 0.25, 0.25], ["Zn", "4b", 0.5, 0.5, 0.5]], "relaxed_in": "r²SCAN", "starting_structure": "a calculated one from the Materials Project"}, "ground_state": {"method": "r²SCAN", "program": "dft", "energy_above_hull_meV_per_atom": 18, "magnetic_order": "none"}, "notes_on_the_results": {"notes": ["At Au the isomer shift comes out as +4.16 mm/s.", "By Löwdin's projections, Au's d orbitals hold 9.65 electrons. These counts move charge from anions to cations, so they compare only between sites with like neighbours, and to about 0.03 electron.", "The isomer shift is against a source in Pt, from the density at the nucleus by a straight line that is fitted to the measured shifts of 12 sites. It misses those by nearly a fifth of their range, so the shift isn't given as a value."]}, "run_times": {"this_property": ["r²SCAN single point with electric field gradients, 2 runs (4 atoms, 800 eV cutoff): 24 s (18×18×18 k-mesh) and 45 s (25×25×25 k-mesh) on 4 vCPUs (AMD EPYC).", "r²SCAN single point (4 atoms, 15×15×15 k-mesh): 10 s on 4 vCPUs (AMD EPYC).", "Together these used 5.3 vCPU-minutes."]}}